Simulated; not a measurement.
{"formula": "Sr6Ni5O15", "space_group": "R32", "property": "surface energy and band edges", "of": {"face": "(1 0 -1 1)", "terminations": ["O, with SrO at 0.15 Å beneath it as cut", "O, with SrNi at 0.28 Å beneath it as cut"]}, "method": {"name": "r²SCAN+U (U = 2.4 eV on Ni) on a slab", "program": "dft", "known_error": "Magnets with a gap are untested, and on ten faces of other crystals ionisation energies were on average 0.8 eV too low in r²SCAN and 0.4 eV off in HSE06, and up to 1.7 and 1.1 too low. No slab in those tests had a U."}, "notes": ["The slab was started in the crystal's magnetic order, and no other was tried at the face.", "The band edges are the crystal's own, and leave out the face's states in the gap, which either side may hold.", "The moments are sizes, for each element's outermost atoms, however deep those lie. Each is within a sphere whose radius is about 0.4 of its atom's shortest bond, so a change in that bond at the face changes the value by that alone.", "The cut breaks 23.4 Sr–O (2.43 to 2.92 Å) and 6.4 Ni–O (1.82 to 2.13 Å) bonds per nm², for the two new faces together.", "The slab's two sides differ, so its energy and stress are their means, and any pair of numbers is in the order of the terminations.", "The slab is bare and stoichiometric. A learned potential (PET-OMat) chose its cut and starting positions, from which r²SCAN+U relaxed it, with its middle held. A reconstruction may have been missed.", "The remaining notes are on the crystal's structure and ground state.", "In our tests on oxides of divalent Mn or Ni, the gap in r²SCAN with a U was mostly too narrow, by up to 1.8 eV.", "r²SCAN+U can choose the wrong magnetic order, or give one to a crystal that really has none."], "caution": "Some of these results are doubtful; see the notes after them.", "structure": {"cell": {"a": 9.435, "c": 12.535}, "sites": [["Sr", "9d", 0.3534, 0, 0], ["Sr", "9e", 0.6648, 0, 0.5], ["Ni", "3a", 0, 0, 0], ["Ni", "6c", 0, 0, 0.2091], ["Ni", "6c", 0, 0, 0.4046], ["O", "9e", 0.1507, 0, 0.5], ["O", "18f", 0.0101, 0.8508, 0.6872], ["O", "18f", 0.0193, 0.1643, 0.1232]], "relaxed_in": "r²SCAN+U (U = 2.4 eV on Ni)", "starting_structure": "a guess, made by putting other elements into another crystal's structure, and relaxing or resizing it with learned potentials", "slab": {"atoms": 78, "thickness_A": 20.5, "surface_cell": {"a": 6.87, "b": 6.87, "gamma": 93.2}}}, "values": {"mean_surface_energy_J_per_m2": 1.08, "ionisation_energy_eV": [4.77, 4.52], "electron_affinity_eV": [3.6, 3.34], "empty_surface_states_below_conduction_bottom_eV": 0.21, "mean_tensile_surface_stress_averaged_over_directions_N_per_m": 0.7, "outer_atoms_move_out_from_slab_middle_A": [{"O": 0.09}, {"O": -0.14}], "moment_within_spheres_of_topmost_atoms_μB": [{"Ni": 0.89}, {"Ni": 1.52}], "their_moment_within_spheres_in_the_crystal_μB": [{"Ni": 0.02}, {"Ni": 1.68}]}, "ground_state": {"method": "r²SCAN+U", "program": "dft", "energy_above_hull_meV_per_atom": 9, "magnetic_order": "ferromagnetic", "kind_of_order_is_decided_in_this_method": false}, "notes_on_the_results": {"notes": ["Those differ slightly, which adds to the error of any difference between the runs, and can by itself fail a check.", "Relaxing moves O atoms by up to 1.5 Å, so the values are of a face that has rearranged, and may no longer end as it was cut.", "A calculation of the band edges in HSE06 failed, since the slab's spins changed in one of its runs.", "In the slab's middle, the orbitals that have a U started from the crystal's own filling. Near its faces they went on from a thinner slab's, which had started from that too. The free atoms were slightly shaken. Some or all of the outer Ni ions ended in another filling than the crystal's. The outer ions' other fillings weren't searched, and one may lie lower.", "Another cut of this face gives 1.08 J/m², as the mean of its two sides.", "The remaining notes are on the crystal's structure and ground state.", "The magnetic order is undecided, since the lowest states are too close to rank with confidence.", "The gap depends on the order: in r²SCAN+U and on the same k-points, another state, with opposed spins and no net moment, has a gap that is 0.07 eV wider."]}, "run_times": {"this_property": ["The learned potential PET-OMat, first guess at the structure, which DFT may not use (26 atoms): 10 s on 4 vCPUs (AMD EPYC).", "The learned potential PET-OMat, screening and relaxations of candidate slabs, 4 runs: from 67 s (at most 96 atoms, 1 face) to 6.7 min (at most 200 atoms, 8 faces) on 16 vCPUs (AMD EPYC), summing to 12 min.", "r²SCAN+U single point, 15 runs (spin-polarised): from 23 s (26 atoms, 5×5×5 k-mesh) to 11 min (78 atoms, 48 k-points, cell with vacuum) on 16 vCPUs, summing to 53 min.", "r²SCAN+U single point, 3 runs (26 atoms, spin-polarised): from 44 s (36 k-points) to 85 s (45 k-points) on 4 vCPUs (AMD EPYC), summing to 3.2 min.", "r²SCAN+U relaxation in a fixed cell, 13 runs (spin-polarised): from 44 s (26 atoms, 36 k-points, 6 steps) to 26 min (78 atoms, 24 k-points, cell with vacuum, 16 steps) on 16 vCPUs (AMD EPYC), summing to 83 min.", "r²SCAN+U single point with band energies, 3 runs (spin-polarised, cell with vacuum): from 6.5 min (78 atoms, 25 k-points, bands at 20 k-points) to 14 min (130 atoms, 15 k-points, bands at 17 k-points) on 16 vCPUs (AMD EPYC), summing to 28 min.", "r²SCAN+U single point with band energies (26 atoms, 3×3×3 k-mesh, bands at 1 k-point, spin-polarised): 27 s on 4 vCPUs (AMD EPYC).", "HSE06 single point with band energies (26 atoms, 3×3×3 k-mesh, bands at 4 k-points, spin-polarised): 2.4 min on 16 vCPUs (AMD EPYC).", "HSE06 single point (78 atoms, 6 k-points, spin-polarised, cell with vacuum): 2.0 h on 32 vCPUs (AMD EPYC).", "HSE06 single point, 2 runs (52 atoms, 9 k-points, spin-polarised, cell with vacuum): 83 to 85 min each on 16 vCPUs (AMD EPYC).", "r²SCAN+U single point (78 atoms, 9 k-points, spin-polarised, cell with vacuum): 28 min on 16 vCPUs (AMD EPYC).", "Together these used 164 vCPU-hours.", "These runs were for 4 cuts of its faces together."]}}